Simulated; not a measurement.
{"formula": "TaMn3", "space_group": "R-3m", "property": "orbital make-up of the electronic states", "method": {"name": "r²SCAN, with Löwdin's projections of the states", "program": "our DFT code", "known_error": "In our tests on 61 crystals, our DFT code and VASP agreed within 0.05 eV on a centre and 1 point on a share nine times in ten, but another choice of orbitals often changes a share by 10 to 60% of itself, and typically moves a centre by 0.1 eV, or by 0.3 for an early metal's d and 0.7 for a metal's p."}, "notes": ["Our DFT code projects the states on free atoms' orbitals, made orthogonal by Löwdin's method, and our own script averages over energy, so counts and shares are approximate.", "A shell's centre is the mean energy of the middle 80% of its filled states, over all its element's atoms, and its marks are the means around their 10% and 90% points. Its count includes its share of the bonds, so a formally empty shell has one too.", "Energies are from the Fermi level, and states are counted down to −12 eV, or −17 for Ta 5d. A shell may have gaps between its marks, so its centre is a mean and needn't be a level. Weight in a distant band can pull a mark far out, and the centre too.", "Densities of states are of both spins, and are converged to about 5%, except beside narrow peaks and in dips. Those at the Fermi level are averaged over about 0.1 eV, so beside a steep edge they take in its tail.", "The rest of the states lies in shells that aren't named, such as most elements' outer s, or in no orbital, as between the atoms. Most metals' empty p shells aren't projected on, so their neighbours' counts and shares take in part of that weight.", "These states are calculated without spin–orbit coupling, which would split Ta 5d.", "The remaining notes are on the crystal's structure and ground state.", "A non-collinear magnetic order, of which none was calculated, may be lower.", "r²SCAN can give a metal moments that are too large, or that the real one lacks, and can choose the wrong order."], "caution": "The crystal's structure or ground state is in some doubt; see the notes after the results.", "structure": {"cell": {"a": 4.924, "c": 23.89}, "sites": [["Ta", "3a", 0, 0, 0], ["Ta", "6c", 0, 0, 0.1407], ["Mn", "3b", 0, 0, 0.5], ["Mn", "6c", 0, 0, 0.3367], ["Mn", "18h", 0.1615, 0.8385, 0.2481]], "relaxed_in": "r²SCAN", "starting_structure": "a calculated one from the Alexandria database"}, "values": {"filled_shells": {"Ta 5d": {"electrons_per_atom": 4.1, "centre_eV": -2.26, "lower_mark_eV": -4.6, "upper_mark_eV": -0.5}, "Mn 3d": {"electrons_per_atom": 5.7, "centre_eV": -2.82, "lower_mark_eV": -4.4, "upper_mark_eV": -0.8}}, "states_at_the_fermi_level_per_eV_per_atom": 0.86, "mean_states_per_eV_per_atom_in_ranges_from_the_fermi_level": {"−1.5 to 0 eV": 0.95, "−0.3 to 0 eV": 0.81, "0 to 0.3 eV": 0.78, "0 to 1.5 eV": 1.13}, "shares_at_the_fermi_level_percent": {"Mn 3d": 66, "Ta 5d": 24, "the rest": 10}, "states_at_the_fermi_level_per_eV_per_atom_of_its_element": {"Ta 5d": 0.82, "Mn 3d": 0.75}}, "ground_state": {"method": "r²SCAN", "program": "our DFT code", "energy_above_hull_meV_per_atom": 138, "magnetic_order": "antiferromagnetic"}, "notes_on_the_results": {"notes": ["Within 1.5 eV of the Fermi level the density of states, per eV and atom and averaged over about 0.1 eV, is highest (1.29) at +0.45 eV. Within 1.5 eV of the Fermi level it is lowest (0.70) at −0.35 eV.", "The remaining notes are on the crystal's structure and ground state.", "Another structure of this formula, one built by analogy with a form of TaNi₃, in space group Pmmn, lies 9 meV per atom below the crystal.", "In its magnetic order, a distortion strains the crystal by up to 1.3% and shifts atoms by up to 0.08 Å, which is averaged out in the structure that is given."]}, "run_times": {"this_property": ["Our DFT code, r²SCAN single point with density of states (24 atoms, 320 k-points, 1,568-point k-mesh for the density of states, spin-polarised): 7.0 min on 16 vCPUs (Intel Xeon)."]}}